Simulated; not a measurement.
{"formula": "BiMnVO5", "space_group": "P-1", "property": "orbital make-up of the electronic states", "method": {"name": "r²SCAN+U (U = 1.7 eV on Mn and 1 eV on V), with Löwdin's projections of the states", "program": "our DFT code", "known_error": "In our tests on eleven compounds of Cr to Ni, VASP's U, which acts on other orbitals than our DFT code's, gave the d states 1 to 9 points more of the valence edge, in one made the lowest empty state another band's, and moved the d states' centre up by up to 0.4 eV and the anion's p down by up to 0.6 in the five where those were compared, while another choice of orbitals often changes a share by 10 to 60% of itself."}, "notes": ["Our DFT code projects the states on free atoms' orbitals, made orthogonal by Löwdin's method, and our own script averages over energy, so counts and shares are approximate.", "A shell's centre is the mean energy of the middle 80% of its filled states, over all its element's atoms, and its marks are the means around their 10% and 90% points. Its count includes its share of the bonds, so a formally empty shell has one too.", "What a shell has below the lowest energy that is counted, as in the 2s bands of N, O and F, is left out, so its count can be short.", "Energies are from the valence-band top, and states are counted down to −12 eV, or −17 for Bi 6s. A shell may have gaps between its marks, so its centre is a mean and needn't be a level. Weight in a distant band can pull a mark far out, and the centre too.", "The U lowers the filled states of the shell that it acts on and raises the empty ones, so these figures depend on its size.", "The shares of the highest filled and the lowest empty state are means over any states that are degenerate with them. Those within 0.3 eV can differ, since a flatter band nearby can outweigh that state.", "The rest of the states lies in shells that aren't named, such as most elements' outer s, or in no orbital, as between the atoms. Most metals' empty p shells aren't projected on, so their neighbours' counts and shares take in part of that weight.", "These states are calculated without spin–orbit coupling, which would split Bi 6p.", "The remaining notes are on the crystal's structure and ground state.", "In our tests on oxides, the gap in r²SCAN with a U missed measured ones by 0.5 eV on average, and was about as often too wide as too narrow.", "r²SCAN+U can choose the wrong magnetic order, or give one to a crystal that really has none."], "caution": "The crystal's structure or ground state is in some doubt; see the notes after the results.", "structure": {"cell": {"a": 5.806, "b": 6.078, "c": 7.246, "alpha": 107.65, "beta": 100.42, "gamma": 108.58}, "sites": [["Bi", "2i", 0.3047, 0.7054, 0.2455], ["Mn", "1a", 0, 0, 0], ["Mn", "1b", 0, 0, 0.5], ["V", "2i", 0.3159, 0.6629, 0.73], ["O", "2i", 0.056, 0.6416, 0.8271], ["O", "2i", 0.072, 0.8959, 0.2351], ["O", "2i", 0.2798, 0.3748, 0.5847], ["O", "2i", 0.3275, 0.8502, 0.5774], ["O", "2i", 0.4162, 0.2194, 0.0751]], "relaxed_in": "r²SCAN+U (U = 1.7 eV on Mn and 1 eV on V)", "starting_structure": "a calculated one from the Alexandria database"}, "values": {"filled_shells": {"Bi 6s": {"electrons_per_atom": 1.7, "centre_eV": -9.67, "lower_mark_eV": -11.0, "upper_mark_eV": -3.0}, "Bi 6p": {"electrons_per_atom": 1.3, "centre_eV": -5.11, "lower_mark_eV": -6.5, "upper_mark_eV": -2.3}, "Mn 3d": {"electrons_per_atom": 5.1, "centre_eV": -2.87, "lower_mark_eV": -5.3, "upper_mark_eV": -0.8}, "V 3d": {"electrons_per_atom": 2.9, "centre_eV": -5.09, "lower_mark_eV": -6.3, "upper_mark_eV": -2.6}, "O 2p": {"electrons_per_atom": 4.9, "centre_eV": -4.24, "lower_mark_eV": -6.1, "upper_mark_eV": -2.3}}, "shares_within_0.3_eV_of_the_valence_band_top_percent": {"Mn 3d": 51, "O 2p": 29, "V 3d": 9, "Bi 6p": 3, "the rest": 8}, "shares_within_0.3_eV_of_the_conduction_band_bottom_percent": {"V 3d": 62, "O 2p": 20, "Bi 6p": 12, "Mn 3d": 2, "the rest": 4}, "shares_of_the_highest_filled_state_percent": {"Mn 3d": 50, "O 2p": 35, "Bi 6p": 5, "V 3d": 2, "the rest": 8}, "shares_of_the_lowest_empty_state_percent": {"V 3d": 63, "Bi 6p": 18, "O 2p": 16, "Mn 3d": 1, "the rest": 3}}, "ground_state": {"method": "r²SCAN+U", "program": "our DFT code", "energy_above_hull_meV_per_atom": 34, "magnetic_order": "antiferromagnetic"}, "notes_on_the_results": {"notes": ["The remaining notes are on the crystal's structure and ground state.", "The crystal's relaxation began in space group C2/c with 16 atoms in the primitive cell, and didn't keep that symmetry.", "The crystal lies 34 meV per atom above another structure of this formula, one from the Materials Project in space group P-1 too but with its atoms arranged differently."]}, "run_times": {"this_property": ["Our DFT code, r²SCAN+U single point with density of states (32 atoms, 60 k-points, 480-point k-mesh for the density of states, spin-polarised): 4.8 min on 16 vCPUs (AMD EPYC)."]}}